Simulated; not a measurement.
{"formula": "Sr6HfO8", "space_group": "Fm-3m", "property": "vacancy", "of": {"defect": "O vacancy", "site": ["O", "24e", 0.2098, 0, 0], "charge": 0}, "method": {"name": "r²SCAN supercell, relaxed in a fixed cell", "program": "dft", "known_error": "In 25 pure metals the vacancy's energy was 0.3 eV from the measured one on average and up to 1.1 eV off, and O's in twelve oxides 0.8 eV and up to 1.9; no alloy or metallic compound was checked, and of magnetic compounds only two oxides, whose O vacancies were 0.3 and 0.9 eV too high."}, "notes": ["It is in a supercell of 60 atoms that repeats every 10.1 Å.", "In the compound the chemical potential of O is at most its element's, and wherever it is lower, the vacancy costs less by as much.", "Only the neutral defect was calculated, though in a crystal with a gap a charged one may cost less.", "An element's sites are numbered in the order in which the structure lists them.", "The values leave out spin–orbit coupling.", "The remaining notes are on the crystal's structure and ground state.", "The gap in r²SCAN is typically 20 to 30% too narrow, by our tests."], "values": {"formation_energy_with_its_atom_put_in_its_element_eV": 6.8, "the_same_with_no_atom_moved_eV": 6.99, "element_as": "O₂ molecules", "change_of_net_moment_muB": 0.0}, "structure": {"cell": {"a": 10.132}, "sites": [["Sr", "24d", 0, 0.25, 0.25], ["Hf", "4a", 0, 0, 0], ["O", "8c", 0.25, 0.25, 0.25], ["O", "24e", 0.2098, 0, 0]], "relaxed_in": "r²SCAN", "starting_structure": "a calculated one, made by putting other elements into a structure from the Materials Project or the Crystallography Open Database and relaxing it with the learned potential PET-OMat"}, "ground_state": {"method": "r²SCAN", "program": "dft", "energy_above_hull_meV_per_atom": 24, "magnetic_order": "none"}, "notes_on_the_results": {"notes": ["Of the sites that DFT relaxed, the cheapest is O2.", "Relaxing moves the nearest atom, Hf, by 0.11 Å outwards.", "The crystal's gap in r²SCAN is 4.14 eV, and the vacancy leaves 2.0 electrons in it, about 3.3 eV above the valence band.", "A learned potential (PET-OMat) gave DFT its first guesses, and found no other low minimum by pushing the atoms around this vacancy. Also relaxed: O1, 0.36 eV higher (its largest move is Sr's 0.05 Å and its highest filled level lies about 3.2 eV above the valence band)."]}, "run_times": {"this_property": ["The learned potential PET-OMat, relaxations of a supercell with a vacancy (59 atoms, 2 defect positions): 29 s on 16 vCPUs (AMD EPYC).", "r²SCAN relaxation in a fixed cell, 3 runs (2×2×2 k-mesh): from 19 s (59 atoms, 4 steps) to 40 s (59 atoms, 5 steps) on 16 vCPUs (AMD EPYC), summing to 88 s.", "r²SCAN single point, 3 runs (59 atoms): from 35 s (3×3×3 k-mesh) to 53 s (2×2×2 k-mesh, spin-polarised) on 16 vCPUs (AMD EPYC), summing to 2.3 min.", "r²SCAN single point, 6 runs: from 9 s (15 atoms, 32 k-points) to 64 s (59 atoms, 2×2×2 k-mesh, spin-polarised) on 4 vCPUs (AMD EPYC), summing to 3.9 min.", "Together these used 83 vCPU-minutes.", "Its runs, timed or not, include those on the perfect crystal, but not any shared ones behind its element's energy."]}}